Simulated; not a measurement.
{"reaction": "MoCpMe(CO)3 → MoCpMe(CO)2 + CO", "what": "Loss of CO from tricarbonyl(cyclopentadienyl)(methyl)molybdenum as a neutral molecule, in the gas", "ligands": {"Cp": "cyclopentadienyl", "Me": "methyl", "CO": "carbonyl"}, "about": "Each species is calculated as one uncharged molecule in vacuum, in its lowest form found, whatever its form in a real solid, liquid or vapour. Molecules are chosen to fill series, and some have never been made.", "series": ["Loss of CO from MoCp(CO)3Z as a neutral molecule, in the gas"], "method": {"program": "The DFT code, in Gaussian basis sets, with all electrons and scalar relativity (X2C).", "structures": "Shapes, conformers and spins were searched with the learned potential OrbMol-v2. The lowest few of each spin were then relaxed in PBE0-D3(BJ), which also gave the harmonic vibrations. That used x2c-TZVPPall on C and H, and the energies' basis on other atoms.", "energies": "Single points on those structures, each with a search for lower electronic states, in x2c-TZVPPall (quadruple zeta from K on) with added diffuse functions, and with no counterpoise correction. Open shells are unrestricted, and so is a singlet where that lowers it. Each species has the spin that is lowest in ωB97M-V, which is the main method. ωB97M(2) is a double hybrid. Its second-order term can fail badly for a partly filled d shell, above all in the first row.", "CCSD(T)": "On restricted Hartree–Fock orbitals, in x2c-TZVPPall, plus MP2's change on going to x2c-QZVPPall with added diffuse functions. Hf to Hg instead have cc-pwCVTZ-PP and cc-pwCVQZ-PP, with core potentials. The valence is correlated, with any shells just under it, and the rest is frozen. It isn't extrapolated to a complete basis.", "thermal_terms": "An ideal gas at 1 bar, of rigid rotors with PBE0-D3(BJ)'s unscaled harmonic vibrations. The entropy of modes under about 100 cm⁻¹ is damped by Grimme's formula. Only one conformer counts, so entropies and free energies of floppy molecules are rough. All the methods share these terms, and the spin–orbit shift.", "charges_and_bond_orders": "Intrinsic charges and spin populations come from the DFT code's own form of intrinsic atomic orbitals, and bond orders are Wiberg–Mayer indices in similar orbitals.", "spin_orbit_coupling": "Its shift is that of self-consistent two-component PBE0, in a triple-zeta basis with spin–orbit core potentials on heavy atoms. A light degenerate radical has its first-order lowering instead, and a free F, Cl or Br atom has its hydride's shift plus that lowering (an atom's from the DFT code's built-in PBE atom)."}, "check_against_measurements": "On 25 measured binding enthalpies of neutral ligands (mostly CO on transition metals, and amines and ethers on group 13), ωB97M-V is off by a mean of 13 kJ/mol (12%), and misses the marks that were set beforehand. Its changes between like molecules are 52% off, and 23 of the 27 clear ones have the right sign. The other methods' mean errors are PBE0-D3(BJ) 14% (a miss), r²SCAN-D4 17% (a miss), ωB97M(2) 27% (a miss), CCSD(T) 9.9% on 18. CCSD(T)'s leaves out 2 cases with a free Cu atom or opposed spins, withheld by a rule made after this check showed that such values can be far off.", "check_of_the_search": "Of 139 random reactions that were searched again, with 2.5 times the effort and other random starts, 0 of 263 species and 2 of 32 saddles came out over 4 kJ/mol lower. The largest fall in a barrier was 41 kJ/mol (13%). The reaction enthalpies moved by a mean of 0.1 kJ/mol (0.04%). That leaves out 1 whose repeat hadn't ended.", "products_less_reactants": {"enthalpy_at_298_K_kJ_per_mol": {"ωB97M-V": 144.1, "PBE0-D3(BJ)": 173.0, "r²SCAN-D4": 177.7, "ωB97M(2)": 154.7, "CCSD(T)": 150.9}, "agreement": "The 5 values agree on its sign. They span 34 kJ/mol, or 23% of ωB97M-V's.", "its_parts_kJ_per_mol": {"ωB97M-V electronic energy": 155.5, "spin–orbit shift": -0.1, "PBE0-D3(BJ) zero-point energy": -13.8, "heating to 298 K": 2.6}, "PBE0-D3(BJ)_entropy_at_298_K_J_per_mol_K": 161, "ωB97M-V_Gibbs_energy_at_1_bar_kJ_per_mol": {"298 K": 96, "500 K": 63, "700 K": 30}, "D3(BJ)_dispersion's_part_of_PBE0's_value_kJ_per_mol": 12.3}, "the_broken_bond_in_PBE0-D3(BJ)": {"ligand": "CO", "distances_Å": {"Mo–C": 1.973}, "bond_order": 1.03, "relaxed_force_constant_N_per_m": 289, "ligand's_intrinsic_charge_e": -0.06, "ligand's_Bader_charge_e": -0.28, "electronic_energy_to_part_the_unrelaxed_fragments_kJ_per_mol": 254, "their_relaxation_afterwards_kJ_per_mol": {"the rest": -67, "the ligand": -3}}, "ceilings_on_the_rate": {"method": "A rough ceiling, as no path was searched: the equilibrium constant, times the rate at which the two products would rejoin if every collision of hard spheres 5 Å across did so, and at most kT/h. A barrier to rejoining, a change of spin or the need to line up makes the real rate lower, perhaps by powers of ten. It's the forward rate alone, in the high-pressure limit, so a small molecule at a reactor's pressure can be far slower, and a surface far faster. The rates aren't checked against measurements, and an error of 10 kJ/mol changes one 8-fold at 300 °C. The methods share their entropies, whose error can be tenfold too, and isn't in the spread.", "200 °C": {"log10_of_the_rate_per_s": {"ωB97M-V": 2.4, "PBE0-D3(BJ)": -0.7, "r²SCAN-D4": -1.3, "ωB97M(2)": 1.3, "CCSD(T)": 1.7}, "spread_across_methods_in_powers_of_ten": 3.7, "in_ωB97M-V": {"set_by": "the products' parting", "ΔH_kJ_per_mol": 143, "log10_of_the_prefactor_of_exp(−ΔH/RT)_per_s": 18.3}}, "300 °C": {"log10_of_the_rate_per_s": {"ωB97M-V": 5.2, "PBE0-D3(BJ)": 2.6, "r²SCAN-D4": 2.1, "ωB97M(2)": 4.2, "CCSD(T)": 4.6}, "spread_across_methods_in_powers_of_ten": 3.1, "in_ωB97M-V": {"set_by": "the products' parting", "ΔH_kJ_per_mol": 142, "log10_of_the_prefactor_of_exp(−ΔH/RT)_per_s": 18.2}}, "400 °C": {"log10_of_the_rate_per_s": {"ωB97M-V": 7.1, "PBE0-D3(BJ)": 4.9, "r²SCAN-D4": 4.5, "ωB97M(2)": 6.3, "CCSD(T)": 6.6}, "spread_across_methods_in_powers_of_ten": 2.6, "in_ωB97M-V": {"set_by": "the products' parting", "ΔH_kJ_per_mol": 142, "log10_of_the_prefactor_of_exp(−ΔH/RT)_per_s": 18.1}}}, "species": [{"species": "MoCpMe(CO)3", "name": "tricarbonyl(cyclopentadienyl)(methyl)molybdenum", "formula": "C9H8MoO3", "spin": "singlet", "spins_tried": ["singlet", "triplet", "quintet"], "starts_relaxed": {"by the learned potential": 38, "by DFT, until clearly higher": 3}, "in_PBE0-D3(BJ)": {"bonds_to_the_centre": [{"ligand": "Cp", "count": 1, "binds": "by 5 of its 5 possible donor atoms", "distances_Å": {"Mo–C": [2.318, 2.318, 2.355, 2.355, 2.376]}, "sum_of_those_bonds'_orders": 1.21, "ligand's_intrinsic_charge_e": -0.23}, {"ligand": "Me", "count": 1, "distances_Å": {"Mo–C": 2.298}, "bond_order": 0.63, "relaxed_force_constant_N_per_m": 142, "ligand's_intrinsic_charge_e": -0.2}, {"ligand": "CO", "count": 3, "distances_Å": {"Mo–C": 1.971}, "bond_order": 0.99, "relaxed_force_constant_N_per_m": 280, "ligand's_intrinsic_charge_e": -0.05}], "angles_degrees": {"C–Mo–C": [72, 78, 104, 131], "C–Mo–Cp": [111, 119, 127]}, "centre's_charge_e": {"intrinsic": 0.58, "Bader": 1.39}, "dipole_moment_D": 3.94, "highest_filled_level_eV": -6.41, "orbital_gap_eV": 5.11, "zero_point_energy_kJ_per_mol": 386.9, "entropy_at_298_K_J_per_mol_K": 474, "strongest_harmonic_infrared_bands_[cm⁻¹,km/mol]": [[518, 63], [592, 62], [830, 67], [2047, 2094], [2121, 751]], "atoms_Å": "Mo 0.000 0.000 0.000; C 0.815 1.625 1.439; C -0.541 1.373 1.788; C -1.356 1.792 0.707; C -0.506 2.301 -0.302; C 0.832 2.199 0.143; H 1.677 1.439 2.060; H -0.890 0.962 2.722; H -2.433 1.746 0.666; H -0.824 2.685 -1.258; H 1.707 2.515 -0.402; C -0.572 -0.023 -2.226; H -0.513 -0.998 -2.702; H 0.099 0.661 -2.746; H -1.595 0.344 -2.308; C -1.451 -1.312 -0.243; O -2.319 -2.043 -0.388; C 1.515 -0.756 -1.009; O 2.403 -1.158 -1.608; C 0.582 -1.460 1.192; O 0.919 -2.311 1.881"}}, {"species": "MoCpMe(CO)2", "name": "dicarbonyl(cyclopentadienyl)(methyl)molybdenum", "formula": "C8H8MoO2", "spin": "singlet", "spins_tried": ["singlet", "triplet", "quintet"], "electronic_energies_of_other_low_spins_over_this_one_kJ_per_mol": {"triplet": {"ωB97M-V": 24.4, "PBE0-D3(BJ)": 26.7, "r²SCAN-D4": 24.1, "ωB97M(2)": 49.1}}, "starts_relaxed": {"by the learned potential": 58, "by DFT, until clearly higher": 5}, "in_PBE0-D3(BJ)": {"bonds_to_the_centre": [{"ligand": "Cp", "count": 1, "binds": "by 5 of its 5 possible donor atoms", "distances_Å": {"Mo–C": [2.291, 2.304, 2.347, 2.377, 2.409]}, "sum_of_those_bonds'_orders": 1.28, "ligand's_intrinsic_charge_e": -0.25}, {"ligand": "Me", "count": 1, "distances_Å": {"Mo–C": 2.076}, "bond_order": 0.87, "relaxed_force_constant_N_per_m": 222, "ligand's_intrinsic_charge_e": -0.21}, {"ligand": "CO", "count": 1, "distances_Å": {"Mo–C": 1.93}, "bond_order": 1.15, "relaxed_force_constant_N_per_m": 329, "ligand's_intrinsic_charge_e": -0.09}, {"ligand": "CO", "count": 1, "distances_Å": {"Mo–C": 1.963}, "bond_order": 1.14, "relaxed_force_constant_N_per_m": 275, "ligand's_intrinsic_charge_e": -0.11}], "angles_degrees": {"C–Mo–C": [76, 84, 113], "C–Mo–Cp": [122, 124]}, "centre's_charge_e": {"intrinsic": 0.65, "Bader": 1.35}, "dipole_moment_D": 4.11, "highest_filled_level_eV": -5.86, "orbital_gap_eV": 3.56, "zero_point_energy_kJ_per_mol": 359.7, "entropy_at_298_K_J_per_mol_K": 437, "strongest_harmonic_infrared_bands_[cm⁻¹,km/mol]": [[554, 47], [821, 67], [1226, 42], [2000, 951], [2070, 1114]], "atoms_Å": "Mo 0.000 0.000 0.000; C 0.168 -0.073 2.340; C 0.149 -1.431 1.932; C 1.276 -1.662 1.123; C 2.002 -0.443 1.021; C 1.332 0.535 1.802; H -0.557 0.402 2.983; H -0.611 -2.156 2.184; H 1.539 -2.595 0.649; H 2.931 -0.303 0.491; H 1.659 1.549 1.966; C -0.472 -1.288 -1.558; H -0.525 -1.063 -2.621; H -0.347 -2.360 -1.400; H -1.473 -0.969 -1.095; C 0.802 1.059 -1.401; O 1.311 1.697 -2.212; C -1.057 1.654 -0.026; O -1.627 2.652 -0.065"}}, {"species": "CO", "name": "carbon monoxide", "formula": "CO", "smiles": "[C-]#[O+]", "spin": "singlet"}], "run_times": ["search over shapes, conformers and spins, with the learned potential OrbMol-v2, 3 runs (2 to 21 atoms): 11 to 178 s each on 4 vCPUs (AMD EPYC, Intel Xeon).", "PBE0-D3(BJ) relaxations and vibrations, in the DFT code (21 atoms): 324 s on 16 vCPUs (AMD EPYC).", "single points in four functionals, with PBE0's charges and bond orders, in the DFT code (21 atoms): 127 s on 16 vCPUs (AMD EPYC).", "PBE0-D3(BJ) relaxations and vibrations, in the DFT code (19 atoms): 1,435 s on 8 vCPUs (AMD EPYC).", "single points in four functionals, with PBE0's charges and bond orders, in the DFT code, 2 runs (19 atoms): 256 to 424 s each on 8 vCPUs (AMD EPYC).", "PBE0-D3(BJ) relaxations and vibrations, in the DFT code (2 atoms): 6 s on 4 vCPUs (AMD EPYC).", "single points in four functionals, with PBE0's charges and bond orders, in the DFT code (2 atoms): 9 s on 4 vCPUs (AMD EPYC).", "PBE0 single points without and with spin–orbit coupling, in the DFT code, 2 runs (19 to 21 atoms): 19 to 22 s each on 8 vCPUs (AMD EPYC).", "CCSD(T) in a triple-zeta basis, and MP2 in a quadruple-zeta one, in the DFT code (21 atoms): 34 s on one H200.", "CCSD(T) in a triple-zeta basis, and MP2 in a quadruple-zeta one, in the DFT code (19 atoms): 489 s on 32 vCPUs (AMD EPYC).", "PBE0 single points without and with spin–orbit coupling, in the DFT code (2 atoms): 3 s on 4 vCPUs (AMD EPYC).", "CCSD(T) in a triple-zeta basis, and MP2 in a quadruple-zeta one, in the DFT code (2 atoms): 3 s on 4 vCPUs (AMD EPYC).", "PBE0-D3(BJ) single points of the two unrelaxed fragments, in the DFT code (19 atoms): 57 s on 8 vCPUs (AMD EPYC)."]}